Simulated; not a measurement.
{"formula": "Y2C", "space_group": "R-3m", "property": "relaxed structure and ground state", "method": {"name": "PBE", "program": "dft", "in_general": "The crystal is relaxed with density functional theory in a plane-wave PAW code, using PBE, a GGA functional, with spin. DFT starts from a learned potential's guess (PET-MAD or PET-OMat) where that lies near the starting structure, and from the starting structure too where the guess goes far. A few collinear magnetic orders are tried wherever a moment survives, and the relaxation keeps the starting symmetry unless such an order lowers it. All this is at 0 K, for perfectly ordered crystals, without zero-point energy, spin–orbit coupling, a Hubbard U or long-range dispersion forces."}, "caution": "Some of these results are doubtful; see the notes after them.", "values": {"volume_Å3_per_atom": 23.06, "density_g_per_cm3": 4.56, "formation_energy_eV_per_atom": -0.313, "band_gap_eV": 0.0, "magnetic_order": "ferromagnetic", "net_spin_moment_μB_per_formula_unit": 0.39, "largest_atomic_spin_moment_μB": 0.04}, "structure": {"cell": {"a": 3.609, "c": 18.396}, "sites": [["Y", "6c", 0, 0, 0.2603], ["C", "3a", 0, 0, 0]], "relaxed_in": "PBE", "starting_structure": "a measured one from the Crystallography Open Database", "before_relaxation": {"space_group": "R-3m", "cell": {"a": 3.625, "c": 17.964}, "sites": [["Y", "6c", 0, 0, 0.2579], ["C", "3a", 0, 0, 0]]}}, "measured": ["Measured at an unlisted temperature: a = 3.625 Å and c = 17.964 Å (Maehlen et al., Journal of Alloys and Compounds 351, 151, 2003; COD 1531888). The relaxed volume is 1.5% larger. In the measured cell, the relaxed fractional coordinates put every atom within 0.05 Å of its measured place."], "notes_on_the_results": {"notes": ["Relaxed Y₂C: space group R-3m, 3 atoms in the primitive cell, 23.06 Å³ per atom, 4.56 g/cm³", "Neighbours: Y has 3 C at 2.48 Å and 9 Y (3 at 3.40 and 6 at 3.61 Å). C has 6 Y at 2.48 Å [CY₆ octahedron, angles 87 to 93°].", "The strongest bonds, judged by their lengths, form layers, and the shortest contact between those is Y–Y at 4.03 Å.", "Formation energy: −0.313 eV per atom, from hcp Y (space group P6_3/mmc) and graphite (space group P6_3/mmc).", "Magnetism: undecided, since the lowest states are too close to rank with confidence. One has opposed spins and no net moment, and the results here are for another, which is ferromagnetic, with a net moment of 0.39 μB per formula unit (μ₀M = 0.066 T). The moments within atomic spheres, whose radii are about 0.4 of each atom's shortest bond and so grow with it, are Y 0.04 μB. DFT often gives a metal weak moments that the real one lacks, so these may not be real.", "This is the lowest state found from seven collinear starts. On the structure relaxed from parallel spins, rougher runs with fewer k-points give the states these energies in meV per Y: parallel, 0; opposed spins that lie mostly between the atoms, +2.1; no moments, +7.8. With the full k-points, and relaxed only where that promised a gain, the best other state lies 2.4 meV per Y higher. Most of the moment lies outside the spheres of the atoms that count as magnetic, so these energies aren't couplings between those atoms' spins, and aren't counted as such.", "Band gap (PBE): none, so it is a metal. The density of states at the Fermi level, averaged over about 0.1 eV, is 0.54 per eV per atom. Its spin polarisation is 12%, in favour of the minority spin."]}, "run_times": {"this_calculation": ["PBE single point, 10 runs: from 3 s (3 atoms, 196 k-points, spin-polarised) to 19 s (6 atoms, 250 k-points, spin-polarised, light settings) on 4 vCPUs, summing to 64 s.", "PBE single point (6 atoms, 2,000 k-points, spin-polarised): 8 s on 16 vCPUs (Intel Xeon).", "PBE relaxation, 2 runs (3 atoms): 6 s (578 k-points, spin-polarised, 6 steps) and 8 s (2,916 k-points, 4 steps) on 4 vCPUs (AMD EPYC).", "PBE relaxation, 2 runs (3 atoms, spin-polarised, 4 steps): 6 s (2,916 k-points) and 12 s (4,000 k-points) on 16 vCPUs.", "PBE single point with band energies (3 atoms, 4,000 k-points, bands at 300 k-points, spin-polarised): 12 s on 16 vCPUs (Intel Xeon).", "Together these used 15 vCPU-minutes."]}}